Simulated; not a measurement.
{"formula": "Mg2SnGeP4", "space_group": "I-4", "property": "point defect", "of": {"defect": "Al on Ge's site"}, "method": {"name": "HSE06 supercell at one k-point, with the atoms held where r²SCAN left them after a search in PBEsol, and corrected for its size", "program": "VASP 6.6.1, with our DFT code for the band gap and the permittivities, and pydefect 0.10.1 for the correction", "known_error": "Only two deep acceptors' levels were checked, which were 0.06 and 0.13 eV deeper than measured; it binds localised holes less deeply than our study in r²SCAN, by up to 2 eV in the widest gaps."}, "notes": ["Charges from +3 to −1 were calculated, in a supercell of 48 atoms whose images lie 10.8 Å apart. There, at one mean-value k-point, away from Γ, VASP relaxed 14 defect structures with PBEsol, and then, with r²SCAN, the best at each charge that the defect held. A relaxation stops, often at its first step in the second functional, once it is predicted to gain under 4 meV more in the first or 8 meV in the second, and that gain is counted. One that runs out of steps may have up to 50 meV left. The size correction (after Kumagai and Oba) uses a static permittivity of 10.5 to 11.1 by axis.", "VASP then ran HSE06 on four of the defect's structures and on the perfect cell, with the atoms held. Those are the states that were stable in r²SCAN or might become so, and the hybrid hasn't tested any other charge. The valence-band top is the perfect cell's highest level, moved by r²SCAN's step from its k-point to the true top, and the gap of 2.3 eV is HSE06's by our DFT code. These values leave out spin–orbit coupling, which hardly changes the ground state's gap.", "Only the nearest neighbours are listed, so longer bonds may be left out.", "The remaining notes are on the crystal's structure and ground state.", "The gap in r²SCAN is typically 20 to 30% too narrow, by our tests."], "caution": "Some of these results are doubtful; see the notes after them.", "structure": {"cell": {"a": 5.827, "c": 11.085}, "sites": [["Mg", "2a", 0, 0, 0], ["Mg", "2c", 0, 0.5, 0.25], ["Sn", "2b", 0, 0, 0.5], ["Ge", "2d", 0, 0.5, 0.75], ["P", "8g", 0.2329, 0.2652, 0.6309]], "relaxed_in": "r²SCAN", "starting_structure": "a calculated one from the Open Quantum Materials Database"}, "values": {"host_band_gap_eV": 2.27, "stable_charges": [0, -1], "further_charges_may_be_stable": true, "transition_levels": [{"charges": "0/-1", "above_valence_band_eV": 0.09, "below_conduction_band_eV": 2.18}]}, "ground_state": {"method": "r²SCAN", "program": "our DFT code", "energy_above_hull_meV_per_atom": 7, "magnetic_order": "none"}, "notes_on_the_results": {"notes": ["As the Fermi level rises through the gap, the defect's charge goes from 0 to −1. (0/−1) lies 0.09 eV above the valence-band top and 2.18 eV below the conduction-band bottom. No positive state was found to be stable in the gap (but no starting structure put a second hole into the first one's distortion).", "Counting from the valence-band top, the study from r²SCAN's energies, in the same gap, has (0/−1) at 0.19 eV. That study's energy at a charge of 0 isn't plain r²SCAN's, whose self-interaction tends to spread a carrier. The trapped hole's energy is taken from its orbital, as calculated in the same structure without that carrier.", "At a charge of −1, it has 4 P at 2.35 Å, where Ge had 4 P at 2.34 Å. At a charge of 0, with one unpaired electron and 60% of the atoms' spin on two P, it has 4 P at 2.32 to 2.39 Å, where Ge had 4 P at 2.34 Å.", "These further numbers aren't settled. Another state at a charge of 0 isn't counted, since a carrier has a wide orbital, which in so small a cell gains too much by exchange with itself. If it is counted, then by HSE06's own states, at +1, 0 and −1, (0/−1) lies 0.16 eV above the valence-band top. The energy of so spread a hole depends on the cell. At its one k-point, the perfect crystal's highest filled level lies 0.23 eV below the valence-band top, and the hole gains up to 0.12 eV by exchange with itself."]}, "run_times": {"this_property": ["Our DFT code, r²SCAN single point (8 atoms, 4×4×4 k-mesh): 5 s on 4 vCPUs (Intel Xeon 6975P-C).", "Our DFT code, HSE06 single point with band energies (8 atoms, 4×4×4 k-mesh, bands at 2 k-points): 51 s on 16 vCPUs (AMD EPYC).", "Our DFT code, r²SCAN single point with band energies (8 atoms, 5×5×5 k-mesh, bands at 4 k-points): 8 s on 4 vCPUs (AMD EPYC).", "Our DFT code, r²SCAN DFPT Γ-point phonons, permittivity and Born charges with their ground state (8 atoms, 75 k-points, 7×7×7 k-mesh for the density and further k-points of its own for the field's response): 69 s on 4 vCPUs (AMD EPYC 9R45).", "pydefect, finite-size charge corrections, 20 runs: 2 to 4 s each on 4 vCPUs, summing to 52 s.", "Its runs, timed or not, include those on the perfect crystal, and the semilocal search for the defect's structures."]}}